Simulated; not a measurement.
{"formula": "TlMoO2F3", "space_group": "Imma", "property": "spin–orbit splittings at the band edges", "method": {"name": "r²SCAN with spin–orbit coupling", "program": "dft", "known_error": "In our tests on 11 semiconductors with no atom heavier than tellurium, r²SCAN's split-off energies were typically 5% under the measured ones (in Carrier and Wei, arXiv:cond-mat/0403409), while its gaps are usually too narrow, and its spin splittings have had only one test against measurement (Sakano et al., arXiv:1205.3005)."}, "notes": ["The bands, and so the gap, were made self-consistent with spin–orbit coupling, with no atom moved.", "The crystal has an inversion, which with time reversal keeps every level twofold, so no band's spins are split.", "Coordinates of k are in the reciprocal axes of the conventional cell.", "The remaining notes are on the crystal's structure and ground state.", "In a wide-gap oxide of Ti, V, Nb, Ta, Mo or W, the gap in r²SCAN+rVV10 is typically 0 to 15% below the measured edge of absorption, by our tests."], "structure": {"cell": {"a": 5.433, "b": 6.292, "c": 13.089}, "sites": [["Tl", "4e", 0, 0.25, 0.6342], ["Mo", "4e", 0, 0.25, 0.1238], ["O", "8i", 0.2557, 0.25, 0.4572], ["F", "4c", 0.25, 0.25, 0.25], ["F", "8h", 0, 0.0444, 0.8425]], "relaxed_in": "r²SCAN+rVV10", "starting_structure": "a calculated one from the Open Quantum Materials Database"}, "values": {"r²SCAN_gap_without_the_coupling_eV": 3.5, "r²SCAN_gap_with_the_coupling_eV": 3.47, "valence_top_at": "near k = (0.39, 0, 0.04)", "conduction_bottom_at": "Γ", "valence_spin_splitting_meV": 0, "valence_spin_splitting_coefficient_α_eV_Å": 0, "conduction_spin_splitting_meV": 0, "conduction_spin_splitting_coefficient_α_eV_Å": 0}, "ground_state": {"method": "r²SCAN+rVV10", "program": "dft", "energy_above_hull_meV_per_atom": 0, "magnetic_order": "none"}, "notes_on_the_results": {"notes": ["Without the coupling, neither edge is a threefold level that lies clear of the other bands, so no split-off energy is given."]}, "run_times": {"this_property": ["r²SCAN single point, 2 runs (14 atoms): 9 s (48 k-points) and 19 s (160 k-points) on 4 vCPUs (Intel Xeon).", "r²SCAN single point with band energies, 4 runs (14 atoms, 48 k-points): from 8 s to 17 s (both of those: bands at 10 k-points) on 4 vCPUs, summing to 56 s.", "r²SCAN+SOC single point with band energies (14 atoms, 48 k-points, with a search for the band edges over many further k-points): 12 s on 16 vCPUs (AMD EPYC).", "Together these used 8.8 vCPU-minutes."]}}